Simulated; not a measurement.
{"formula": "K2NaRhCl6", "space_group": "P-3m1", "property": "band gap", "method": {"name": "HSE06, without phonons or spin–orbit coupling, but for the values that name the coupling", "program": "dft", "known_error": "In our tests on 13 compounds of Ru, Rh or Os without moments, to which it gave under 2.3 eV, HSE06's gap was always wider than the measured one, by 0.35 eV on average."}, "notes": ["If this gap lies between the filled and the empty d levels of Rh, excitations within that shell can absorb light far below it."], "structure": {"cell": {"a": 6.829, "c": 6.521}, "sites": [["K", "2d", "1/3", "2/3", 0.3266], ["Na", "1a", 0, 0, 0], ["Rh", "1b", 0, 0, 0.5], ["Cl", "6i", 0.1625, 0.8375, 0.7093]], "relaxed_in": "r²SCAN+rVV10", "starting_structure": "a calculated one, made by putting other elements into a structure from the Materials Project or the Crystallography Open Database and relaxing it with the learned potential PET-OMat"}, "values": {"band_gap_eV": 3.43, "gap_type": "indirect", "valence_top_at": "M", "conduction_bottom_at": "L", "least_direct_gap_eV": 3.48, "least_direct_gap_at": "L", "band_gap_with_spin_orbit_eV": 3.41}, "ground_state": {"method": "r²SCAN+rVV10", "program": "dft", "energy_above_hull_meV_per_atom": 17, "band_gap_eV": 2.05, "magnetic_order": "none"}, "notes_on_the_results": {"notes": ["The gap with spin–orbit coupling is HSE06's, less the 0.02 eV that the coupling takes from the gap in r²SCAN on this structure."]}, "run_times": {"this_property": ["HSE06 single point with band energies (10 atoms, 48 k-points, bands at 1 k-point): 27 s on 16 vCPUs (Intel Xeon).", "r²SCAN single point, 2 runs (10 atoms): 5 s (48 k-points) and 8 s (180 k-points) on 4 vCPUs (AMD EPYC).", "r²SCAN single point with band energies, 2 runs (10 atoms, 48 k-points): 7 s (bands at 21 k-points) and 9 s (bands at 39 k-points) on 4 vCPUs (AMD EPYC).", "r²SCAN+SOC single point with band energies (10 atoms, 48 k-points, with a search for the band edges over many further k-points): 11 s on 16 vCPUs (Intel Xeon).", "Together these used 12 vCPU-minutes.", "Of these, the runs added for a study of the band edges with spin–orbit coupling (methods run: r²SCAN, r²SCAN+SOC) used 4.9 vCPU-minutes.", "A calculation may also rest on runs that weren't added for it."]}}